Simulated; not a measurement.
{"formula": "NaGd(SO4)2", "space_group": "P2_1/m", "property": "band gap", "method": {"name": "HSE06, without phonons or spin–orbit coupling", "program": "dft", "known_error": "In our tests on 19 crystals other than halides to which it gave over 6 eV, HSE06 missed the measured gap, mostly an edge of absorption, by 0.65 eV on average, and was usually too narrow."}, "notes": ["The least direct gap is taken within one spin.", "HSE06 with spin–orbit coupling isn't set up here for magnets.", "Coordinates of k are in the reciprocal axes of the conventional cell.", "The remaining notes are on the crystal's structure and ground state.", "r²SCAN can choose the wrong magnetic order, or give one to a crystal that really has none."], "caution": "The crystal's structure or ground state is in some doubt; see the notes after the results.", "structure": {"cell": {"a": 4.707, "b": 6.968, "c": 9.531, "beta": 97.14}, "sites": [["Na", "2e", 0.1418, 0.25, 0.343], ["Gd", "2e", 0.1536, 0.25, 0.8174], ["S", "2e", 0.6419, 0.25, 0.0725], ["S", "2e", 0.6677, 0.25, 0.5824], ["O", "2e", 0.3276, 0.25, 0.0696], ["O", "2e", 0.3645, 0.25, 0.6115], ["O", "2e", 0.6762, 0.25, 0.431], ["O", "2e", 0.6957, 0.25, 0.9204], ["O", "4f", 0.1814, 0.5814, 0.3458], ["O", "4f", 0.2286, 0.579, 0.8556]], "relaxed_in": "r²SCAN", "starting_structure": "a guess, made by putting other elements into another crystal's structure, and relaxing or resizing it with learned potentials"}, "values": {"band_gap_eV": 7.16, "gap_type": "indirect", "valence_top_at": "zone-boundary point k = (0.5, 0, 0)", "conduction_bottom_at": "zone-boundary point k = (0, 0.5, 0.5)", "least_direct_gap_eV": 7.33, "least_direct_gap_at": "zone-boundary point k = (0.5, 0.5, 0)", "band_gap_with_spin_orbit_eV": null}, "ground_state": {"method": "r²SCAN", "program": "dft", "energy_above_hull_meV_per_atom": 0, "band_gap_eV": 4.38, "magnetic_order": "ferromagnetic", "kind_of_order_is_decided_in_this_method": false}, "notes_on_the_results": {"notes": ["Both edges belong to the majority spin.", "The remaining notes are on the crystal's structure and ground state.", "The magnetic order is undecided, since the lowest states are too close to rank with confidence."]}, "run_times": {"this_property": ["HSE06 single point with band energies (24 atoms, 16 k-points, bands at 5 k-points, spin-polarised): 52 s on 16 vCPUs (Intel Xeon)."]}}